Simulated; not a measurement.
{"formula": "La3Ni2Ga3", "space_group": "P-62m", "property": "plasma frequency and Fermi velocity", "method": {"name": "r²SCAN", "program": "The DFT code and BoltzTraP2 26.3.1", "known_error": "In our tests on 28 metals, its plasma frequencies missed the measured ones by 13% in the median and were mostly too high, most of all in the magnets Fe and FeSn, at 1.7 and 2.6 times the measured."}, "notes": ["BoltzTraP2 interpolated the bands from 252 irreducible k-points. The sums over the Fermi surface are at 300 K, without spin–orbit coupling. The plasma frequency is Drude's, unscreened. All electrons are taken to have one mean free path λ, which isn't calculated. Correlations that make electrons heavier are left out."], "values": {"plasma_frequency_eV": 3.57, "rms_fermi_velocity_1e5_m_per_s": 3.75, "resistivity_times_mean_free_path_1e-16_ohm_m2": 15.1, "lowest_plasma_frequency_eV": 2.54, "highest_plasma_frequency_eV": 5.04, "resistivity_times_mean_free_path_along_best_axis_1e-16_ohm_m2": 7.48, "resistivity_times_mean_free_path_along_worst_axis_1e-16_ohm_m2": 30.8}, "structure": {"cell": {"a": 7.141, "c": 4.042}, "sites": [["La", "3f", 0.4032, 0, 0], ["Ni", "2d", "1/3", "2/3", 0.5], ["Ga", "3g", 0.7594, 0, 0.5]], "relaxed_in": "r²SCAN", "starting_structure": "a guess, made by putting other elements into a known structure and scaling its cell"}, "ground_state": {"method": "r²SCAN", "program": "dft", "energy_above_hull_meV_per_atom": 182, "magnetic_order": "none"}, "notes_on_the_results": {"notes": ["The plasma frequency is 2.54 eV in the ab plane and 5.04 along c, with a root mean square of 3.57. On their own k-mesh, these sums have 0.77 states per eV and atom at the Fermi level.", "The resistivity times λ is 30.8 × 10⁻¹⁶ Ω m² in the ab plane and 7.48 along c, with a harmonic mean of 15.1.", "The remaining notes are on the crystal's structure and ground state.", "Another structure of this formula, one from Alexandria in space group C2/m, lies 137 meV per atom below the crystal."]}, "run_times": {"this_property": ["r²SCAN single point with band energies, 2 runs (8 atoms, 360 k-points): 44 s (bands at 56 k-points) and 53 s (bands at 108 k-points) on 4 vCPUs (Intel Xeon).", "r²SCAN single point with band energies, 3 runs (8 atoms, 360 k-points): from 33 s (bands at 320 k-points) to 43 s (bands at 252 k-points) on 16 vCPUs (Intel Xeon), summing to 1.9 min.", "BoltzTraP2, band interpolation and Boltzmann transport, 3 runs (8 atoms): from 3 s (7 bands, 56 irreducible k-points) to 4 s (8 bands, 252 irreducible k-points) on 4 vCPUs (Intel Xeon), summing to 11 s.", "Together these used 37 vCPU-minutes."]}}